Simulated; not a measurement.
{"formula": "KMo3O9", "space_group": "C2/m", "property": "relaxed structure and ground state", "method": {"name": "r²SCAN", "program": "ABINIT 10.8.3", "in_general": "The crystal is relaxed with density functional theory in ABINIT, a plane-wave PAW code, using r²SCAN, a meta-GGA functional, with spin. DFT starts from a learned potential's guess (PET-MAD or PET-OMat) where that lies near the starting structure, and from the starting structure too where the guess goes far. A few collinear magnetic orders are tried wherever a moment survives, and the relaxation keeps the starting symmetry unless such an order lowers it. All this is at 0 K, for perfectly ordered crystals, without zero-point energy, spin–orbit coupling, a Hubbard U or long-range dispersion forces. ABINIT's PAW files are the JTH set, which was made with PBE.", "caveats": ["With this program's PAW files, the formation energies of some oxides, nitrides and fluorides lay 0.04 to 0.07 eV per atom from another program's in tests."]}, "structure": {"cell": {"a": 14.637, "b": 7.665, "c": 6.397, "beta": 92.64}, "sites": [["K", "4i", 0.1899, 0, 0.837], ["Mo", "4i", 0.3768, 0, 0.361], ["Mo", "8j", 0.0601, 0.24, 0.2664], ["O", "4g", 0, 0.2407, 0], ["O", "4i", 0.0383, 0, 0.2953], ["O", "4i", 0.276, 0, 0.483], ["O", "4i", 0.3485, 0, 0.1004], ["O", "4i", 0.4609, 0, 0.6948], ["O", "8j", 0.0827, 0.263, 0.5871], ["O", "8j", 0.1697, 0.2369, 0.1991]], "relaxed_in": "r²SCAN", "starting_structure": "a measured one from the Crystallography Open Database", "before_relaxation": {"space_group": "C2/m", "cell": {"a": 14.299, "b": 7.737, "c": 6.394, "beta": 92.62}, "sites": [["K", "4i", 0.183, 0, 0.8351], ["Mo", "4i", 0.377, 0, 0.3594], ["Mo", "8j", 0.0601, 0.2396, 0.269], ["O", "4g", 0, 0.2415, 0], ["O", "4i", 0.0401, 0, 0.2951], ["O", "4i", 0.2739, 0, 0.4824], ["O", "4i", 0.3473, 0, 0.0967], ["O", "4i", 0.4615, 0, 0.6897], ["O", "8j", 0.0835, 0.2622, 0.5911], ["O", "8j", 0.1726, 0.2412, 0.2037]]}}, "values": {"volume_Å3_per_atom": 13.79, "density_g_per_cm3": 4.36, "formation_energy_eV_per_atom": -2.148, "band_gap_eV": 0.75, "least_direct_gap_eV": 0.77, "magnetic_order": "none"}, "measured": ["Measured at an unlisted temperature: a = 14.299 Å, b = 7.737 Å, c = 6.394 Å and β = 92.62° (Zeitschrift für Naturforschung B 32, 365, 1977; COD 7221173). The relaxed volume is 1.5% larger. In the measured cell, the relaxed fractional coordinates put every atom within 0.10 Å of its measured place."], "notes_on_the_results": {"notes": ["Relaxed KMo₃O₉: space group C2/m, 26 atoms in the primitive cell, 13.79 Å³ per atom, 4.36 g/cm³", "Neighbours: K has 9 O (8 at 2.64 to 2.97 and 1 at 3.41 Å) [2 more O at 3.53 Å]. Mo1 has 6 O (2 at 1.70, 2 at 1.93 and 2 at 2.41 to 2.42 Å, the nearest two 106° apart) [MoO₆ octahedron, uneven bonds, angles 71 to 106°]. Mo2 has 6 O (5 at 1.68 to 2.07 and 1 at 2.34 Å) [MoO₆ octahedron, uneven bonds, angles 73 to 101°]. O1 has 2 Mo at 1.88 Å (180° apart). O2 has 2 Mo at 1.88 Å (157° apart) and 1 K at 3.41 Å. O3 and O4 have 1 Mo at 1.70 Å and 1 K at 2.64 to 2.81 Å. O5 has 4 Mo (2 at 2.03, 1 at 2.41 and 1 at 2.42 Å, the nearest two 157° apart). O6 has 3 Mo (1 at 1.93, 1 at 2.07 and 1 at 2.34 Å, the nearest two 106° apart) and 1 K at 2.97 Å. O7 has 1 Mo at 1.68 Å and 2 K at 2.90 and 2.97 Å. The shortest Mo–Mo distance is 3.21 Å and K–Mo 3.88 Å.", "Formation energy: −2.148 eV per atom, from bcc K (space group Im-3m), bcc Mo (space group Im-3m) and O₂ molecules.", "Magnetism: no moments. No lower state came from starting with parallel or opposed spins.", "Band gap (r²SCAN): 0.75 eV, indirect, from the zone-boundary point k = (0.5, 0.5, 0) to a point near k = (0, 0.5, 0.3). The least direct gap is 0.77 eV, at the zone-boundary point k = (0.5, 0.5, 0). Here k is in the reciprocal axes of the conventional cell."]}, "run_times": {"this_calculation": ["The learned potential PET-MAD, first guess at the structure, which DFT may not use (26 atoms): 11 s on 4 vCPUs (Intel Xeon).", "ABINIT, r²SCAN single point, 4 runs (26 atoms): from 6.1 min (18 k-points, light settings) to 12 min (60 k-points) on 16 vCPUs (AMD EPYC), summing to 42 min.", "The learned potential PET-OMat, finite-difference Hessian to precondition DFT's relaxation (26 atoms): 13 s on 4 vCPUs (Intel Xeon).", "ABINIT, r²SCAN relaxation (26 atoms, 18 k-points, 5 steps): 20 min on 16 vCPUs (AMD EPYC).", "ABINIT, r²SCAN single point with band energies (26 atoms, 60 k-points, bands at 171 k-points): 31 min on 16 vCPUs (AMD EPYC).", "Together these used 25 vCPU-hours."]}}